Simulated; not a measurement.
{"formula": "CsPdCr2O8", "space_group": "P-3", "property": "refractive index and optical absorption", "method": {"name": "r²SCAN by independent particles, moved to HSE06's gap, without excitons, local fields, phonons or spin–orbit coupling", "program": "dft", "known_error": "We have no test on magnets, and in our tests on 54 other crystals with direct gaps over 1.2 eV, it missed the refractive index measured below the gap by 3% on average."}, "notes": ["The onsets share the error of HSE06's gap. In our one test on a magnet of a 4d or 5d metal HSE06's gap was about 2 eV wider than the measured one, and in 44 magnetic insulators of 3d metals it missed by 0.7 eV on average.", "The remaining notes are on the crystal's structure and ground state.", "r²SCAN can choose the wrong magnetic order, or give one to a crystal that really has none."], "caution": "Some of these results are doubtful; see the notes after them.", "values": {"refractive_index_at_long_wavelengths": 2.29, "electronic_permittivity": 5.24, "refractive_index_at_589_nm": 2.66, "refractive_index_at_589_nm_by_polarisation": {"across c": 2.9, "along c": 2.31}, "birefringence_at_long_wavelengths": 0.221, "birefringence_at_589_nm": 1.301, "abbe_number": null, "onset_of_direct_absorption_at_1_per_μm_eV": 1.82, "onset_above_band_gap_eV": 0.08, "onset_of_direct_absorption_at_10_per_μm_eV": 2.13, "direct_absorption_at_589_nm_per_μm": 8.2, "efficiency_of_an_ideal_solar_cell_0.5_μm_thick_by_direct_absorption_percent": 22.0}, "structure": {"cell": {"a": 5.157, "c": 8.524}, "sites": [["Cs", "1a", 0, 0, 0], ["Pd", "1b", 0, 0, 0.5], ["Cr", "2d", "1/3", "2/3", 0.2983], ["O", "2d", "1/3", "2/3", 0.11], ["O", "6g", 0.0498, 0.3401, 0.3571]], "relaxed_in": "r²SCAN", "starting_structure": "a calculated one from the Alexandria database"}, "ground_state": {"method": "r²SCAN", "program": "dft", "energy_above_hull_meV_per_atom": 18, "magnetic_order": "antiferromagnetic"}, "notes_on_the_results": {"notes": ["Every transition is moved up by 1.14 eV, which makes the least direct gap 1.82 eV, as in HSE06. The band gap in HSE06 is 1.74 eV, and without phonons nothing is absorbed between the two.", "The transition across r²SCAN's least direct gap is weak: its Kane energy 2|p|²/m is 0.01 eV, as a mean over polarisations (0.02 across c and 0.00 along c). No transition at that point up to 3.0 eV higher has a mean Kane energy of 1 eV.", "Some polarisation reaches 1 per μm at 1.82 eV, but from 2.54 to 2.71 eV none does, and only at 3.02 eV do they all. By axis, it is first reached at 1.82 eV across c and 3.00 eV along c. In between, the strongest absorption falls back to 0.00 per μm, at 2.62 eV.", "Up to 9 eV, the mean ε₂, smoothed by 0.1 eV, has peaks of 2.0 at 2.2 eV, 4.3 at 3.3 eV, 6.1 at 4.9 eV and 5.0 at 5.9 eV.", "Light of 589 nm lies above the direct gap, so the index there is the real part of a complex one, which we haven't tested and which can change fast with the wavelength. The mean index doesn't rise from 656 nm to 486, where it is 2.56 and 2.39, so it has no Abbe number.", "The mean indices, the absorption, its onsets and the efficiency are from n and k averaged over the three principal polarisations, whose permittivities are the eigenvalues of the complex tensor. The electronic permittivity is the mean of those eigenvalues in the static limit, and so needn't be the mean index squared. At 589 nm the three polarisations have indices of 2.22, 2.31 and 3.45, and coefficients 4πk/λ of 8.7, 0.03 and 16 per μm. The principal polarisations aren't all linear here, so their indices differ from those of linear ones, which give the birefringence. The calculated state has less symmetry than the space group, so the principal polarisations aren't those that the space group singles out, and this spectrum is that of one domain. A figure across c is from ε averaged over that plane. The onsets that are given for single polarisations are for linear ones, which needn't be these. Where the polarisations differ much, a real film or powder can be far from their mean, depending on its grains' size and orientation.", "Sunlight (AM1.5G) offers 21.3 mA/cm² above the band gap of 1.74 eV, of which a film 500 nm thick on a mirror, with no reflection at its front, absorbs 16.7 by direct transitions. With only the radiative loss of a perfect absorber with that gap, a film's efficiency would be 22.0%. That is as uncertain as the absorption near the edge.", "The shift exceeds the gap that it corrects, so the strength of the absorption near the edge is uncertain. Where that absorption is strong, the index is uncertain too, even at long wavelengths. In a magnet one shift for all transitions is crude, and those within an ion's own shell, which colour many such crystals, are missing. Its magnetic order, with its orbitals, has less symmetry than the given structure, and so adds to any difference between polarisations. Domains, or warmth, would average that part out.", "The order of its spins splits polarisations that the given structure makes alike, so the spread of the onsets is unsure, and the birefringence may owe something to that order.", "The remaining notes are on the crystal's structure and ground state.", "A distortion to a lower symmetry strains the crystal by up to 2.1% and shifts atoms by up to 0.08 Å, which is averaged out in the structure that is given.", "Without a U, the gap in r²SCAN of a compound with moments on an open d shell can be several times too narrow."]}, "run_times": {"this_property": ["HSE06 single point with band energies (24 atoms, 20 k-points, bands at 8 k-points, spin-polarised): 79 s on 16 vCPUs (Intel Xeon).", "r²SCAN single point with independent-particle optics (24 atoms, 90 k-points, 45-point k-mesh for the optics, 213 bands, k·p interpolation between the k-points, spin-polarised): 2.4 min on 16 vCPUs (Intel Xeon).", "r²SCAN single point with independent-particle optics (24 atoms, 90 k-points, 1 k-point for the optics, 62 empty bands, spin-polarised): 41 s on 16 vCPUs (Intel Xeon).", "Together these used 71 vCPU-minutes."]}}